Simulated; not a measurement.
{"material": "amorphous Ge₅Se₆₃S₃₂", "nominal_atomic_percent": {"Ge": 5.0, "S": 32.0, "Se": 63.0}, "how_its_cells_were_made": "A learned potential (a NEP) cooled 6 melts of about 100 atoms (starting temperature 1200 K) at 0.7 K/ps, under 0.3 GPa, and another, PET-MAD, annealed them. VASP, in r²SCAN+rVV10 without spin, then relaxed each glass's atoms and volume at 0 K. The melts were cooled under a load, which was chosen to bring six trial glasses near their measured densities. So fast a quench leaves more disorder than a real glass has, and the composition may really crystallise or unmix.", "cell": "Number 1 of 6. One cell's values scatter about the glass's.", "atoms_in_the_cell": {"Ge": 5, "S": 32, "Se": 63}, "structure": {"method": "A learned potential's quench, last relaxed in r²SCAN+rVV10 by our DFT code.", "cubic_cell_side_angstrom": 14.357, "positions_angstrom": {"Ge": [[4.06, 6.12, 6.45], [12.36, 5.3, 9.65], [9.32, 4.53, 8.47], [1.31, 5.5, 10.95], [6.89, 2.04, 9.78]], "S": [[10.55, 12.58, 6.74], [10.69, 0.69, 12.91], [1.63, 9.86, 11.7], [1.98, 6.27, 5.68], [5.85, 2.8, 7.94], [10.94, 4.84, 11.3], [4.29, 5.72, 8.7], [12.2, 13.58, 13.48], [11.05, 3.76, 0.43], [7.91, 5.4, 6.95], [14.01, 11.09, 4.85], [4.88, 11.27, 6.63], [4.06, 5.74, 13.13], [1.15, 9.19, 7.24], [5.15, 6.66, 2.38], [8.99, 14.19, 12.59], [4.68, 9.47, 7.56], [4.49, 1.83, 0.18], [13.28, 5.65, 4.26], [10.89, 9.34, 4.55], [10.51, 8.34, 13.21], [8.69, 8.63, 13.97], [3.42, 7.52, 13.79], [1.37, 10.93, 8.3], [1.61, 0.38, 3.11], [6.93, 0.39, 5.43], [12.23, 0.53, 9.36], [3.06, 11.17, 12.38], [0.71, 14.09, 11.08], [11.39, 4.95, 7.67], [4.53, 4.79, 3.1], [14.2, 6.92, 3.07]], "Se": [[12.5, 0.76, 1.99], [0.6, 10.03, 1.42], [1.12, 14.29, 5.24], [11.08, 11.87, 14.14], [13.27, 10.98, 2.83], [6.58, 14.07, 10.11], [11.84, 11.56, 8.21], [9.15, 3.85, 13.7], [13.6, 9.23, 6.13], [7.9, 10.29, 5.98], [0.82, 3.66, 1.84], [3.09, 11.59, 5.39], [6.36, 1.72, 13.46], [10.1, 12.72, 1.85], [9.9, 8.76, 2.69], [1.2, 0.33, 14.26], [2.49, 11.33, 1.81], [9.62, 8.75, 6.28], [5.64, 1.03, 3.76], [5.4, 4.6, 5.09], [9.17, 5.68, 5.14], [3.44, 14.31, 13.8], [7.38, 9.72, 9.78], [6.41, 12.97, 0.95], [5.09, 13.29, 2.84], [5.34, 8.06, 5.92], [13.07, 2.48, 6.48], [3.65, 2.57, 8.21], [10.08, 2.17, 5.11], [14.13, 7.11, 11.84], [5.73, 8.92, 11.2], [2.75, 6.98, 9.68], [6.27, 3.33, 11.69], [12.87, 7.14, 1.18], [8.88, 3.79, 3.82], [0.1, 0.33, 9.1], [4.7, 11.11, 10.92], [13.3, 3.58, 3.13], [8.83, 10.92, 11.24], [0.29, 10.89, 10.25], [14.25, 3.85, 9.94], [3.58, 10.14, 3.53], [11.52, 12.96, 10.08], [1.07, 2.84, 6.49], [4.21, 14.18, 10.28], [8.93, 0.25, 4.49], [3.5, 0.2, 8.08], [7.27, 6.97, 13.41], [10.61, 1.63, 1.21], [13.22, 0.22, 5.65], [2.46, 2.4, 3.05], [8.1, 11.54, 1.79], [10.8, 6.66, 2.03], [9.2, 5.89, 10.42], [2.39, 4.29, 12.68], [3.27, 7.55, 1.72], [9.15, 2.21, 9.02], [10.67, 9.56, 11.2], [13.14, 7.53, 9.75], [7.64, 5.21, 0.56], [0.41, 1.55, 12.42], [8.51, 12.1, 7.39], [1.0, 5.07, 7.28]]}}, "density": {"method": "The volume that VASP's r²SCAN+rVV10 gave after the learned potential's quench.", "known_error": "It was about 4% under the measured density in 32 chalcogenide glasses and films.", "g_per_cm3": 3.57}, "thermal_conductivity": {"method": "Calculated by the harmonic theory of Allen and Feldman, in r²SCAN+rVV10 without spin, by our plane-wave PAW DFT code. That relaxed the cell's atoms again at its volume, to 0.003 eV/Å, and found its force constants by perturbation theory, at 300 eV and Γ. They were interpolated to 4×4×4 wavevectors, with the long-ranged forces of the Born charges. A mode's diffusivity sums its couplings to the others by the heat flux, and we gave that sum's delta function a Gaussian's standard deviation of 0.42 meV, which is four spacings of the lower half of the modes. The modes have Bose–Einstein statistics, and the structure is frozen at every temperature. Anharmonicity, the long free paths of sound waves, any electrons' heat and a film's interfaces are left out.", "known_error": "It usually reads low, and it failed its check on changes. For about 35 chalcogenide glasses and films at room temperature, it gave a median of about 0.75 of the measured value, and 0.6 to 1.15 for eight in ten. Most bulk selenides read about 0.7, as did Ge₂Sb₂Te₅, the best-measured film, while one laboratory's films and two Te-rich glasses mostly read high. It followed the changes among bulk Ge–Ga–Se glasses, but among like tellurides it did worse than assuming none. Other temperatures are unchecked, and many such glasses soften or crystallise below 600 K.", "at_300_k_w_per_m_k": 0.122, "along_x_y_and_z_at_300_k_w_per_m_k": [0.14, 0.112, 0.115], "by_temperature_w_per_m_k": {"100 K": 0.115, "150 K": 0.119, "200 K": 0.121, "250 K": 0.122, "300 K": 0.122, "400 K": 0.123, "500 K": 0.123, "600 K": 0.123}}, "dielectric_response": {"method": "Perturbation theory in r²SCAN+rVV10 by our DFT code, on one shifted k-point, with the ions' part from the harmonic modes at Γ. One soft mode can dominate that part in a cell.", "known_error": "These weren't checked against measurements, and defect levels in a quenched cell's gap can inflate them. In 99 chalcogenide cells the electronic constant was a median 6% above that of a method in VASP, and the static one 9%.", "electronic_dielectric_constant": 6.4, "static_dielectric_constant": 7.36, "mean_born_charges_e": {"Ge": 2.41, "S": -0.32, "Se": -0.03}}, "run_times": ["r²SCAN+rVV10 relaxation, perturbation theory with a field and Allen–Feldman sums in our DFT code (100 atoms): 918 s on 16 vCPUs (AMD EPYC)."]}